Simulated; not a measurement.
{"material": "Sr(111) on TiAl-ended Ti₃AlC(001) (antiperovskite structure)", "family": "metal films on conducting carbides and nitrides", "design": {"metal": "Sr(111)", "substrate": "Ti3AlC(001):TiAl"}, "interface": "Sr(111) on TiAl-ended Ti₃AlC(001) (antiperovskite structure)", "metal_structure": "fcc", "model": "A clean film on a clean face, at 0 K. It is strained to a common cell with at least six of its atoms to a layer, and never to a smaller one or a multiple of that, even where the two lattices match, so it usually meets the face at many different sites. The work of adhesion is the work to part them, or twice the metal's surface energy if that is less. The contact angle follows from it by the Young–Dupré equation.", "method": "r²SCAN+rVV10 with PAW at 450 eV, in the DFT code. The learned potential PET-MAD searched for the face's reconstruction and the film's placing, and DFT relaxed the lowest that it found, with the ceramic's lower half held and the film's outer layers rigid. There is no dipole correction. Each material's crystal and surface energy, and an insulator's band edges, were calculated once beforehand, and aren't among this design's timed runs.", "check_against_measurements": {"summary": "The work of adhesion was compared with published wetting, mostly read at second hand (Samsonov 1980, Xiao 1996, Nicholas 1998, Frage 2002, and others). Nearly all is of liquid drops, whose works were divided by 0.78, the median ratio of the liquids' measured tensions to the calculated surface energies. Only six pairs on these crystals were scored, too few for a verdict. Changes between Ag, Cu, Co and Ni on TiN were 0.89 J/m² off, against 1.68 for predicting none. The one change of substrate was 2.7 J/m² off, against a single doubtful angle for Co on ZrN, so the least change is supported only for a change of metal. On TiN and TiC, Ag, Cu, Co and Sn came out 0.5 to 1.2 J/m² too high. Pairs that reacted in the laboratory or were disputed were left out, though some are allowed here, such as Co on TiC. The angle was not scored, and the height is unchecked. Those six are all on the rock salt structure. Two that were found later, Cu on Mo₂C and Ag on Ti₂SnC, were missed by 0.1 and 0.2 J/m². The second was calculated to wet fully, so its value is just twice silver's surface energy. The other structures are unchecked, as are films of Sb, Bi and compounds.", "properties": {"work of adhesion": {"bar": "missed, with an error in a change of 1.30 J/m² where at most 0.45 was allowed, on 4 independent changes where 8 were needed", "least_change_taken_as_resolved": "1.5 J/m²"}}}, "warnings": ["This face's ending names its highest atoms, or an ionic crystal's highest cation, which needn't make up its whole outer plane.", "To fit the cell, the film is strained by over 7% in one direction, far more than a thick film would hold. The work to part is that strained film's, while the metal's surface energy, which sets the contact angle and caps the work of adhesion, is the unstrained one."], "work_of_adhesion_J_per_m2": 0.86, "work_to_part_J_per_m2": 1.4, "work_to_part_before_sides_relax_J_per_m2": 1.46, "work_to_part_by_PET_MAD_J_per_m2": 1.2, "given_back_as_sides_relax_J_per_m2": {"film": 0.03, "ceramic": 0.04}, "contact_angle_degrees": 0, "metal_surface_energy_J_per_m2": 0.43, "ceramic_surface_energy_mean_of_both_faces_J_per_m2": 2.25, "first_layer_above_highest_ceramic_atom_angstrom": 2.91, "first_layer_to_nearest_ceramic_atom": {"Sr–Ti": {"least_angstrom": 3.23, "mean_angstrom": 3.53, "film_atoms": 9, "film_atoms_near_the_least": 4, "near_means_within_angstrom": 0.35}, "Sr–Al": {"least_angstrom": 3.21, "mean_angstrom": 3.4, "film_atoms": 9, "film_atoms_near_the_least": 8, "near_means_within_angstrom": 0.35}, "Sr–C": {"least_angstrom": 5.14, "mean_angstrom": 5.35, "film_atoms": 9, "film_atoms_near_the_least": 8, "near_means_within_angstrom": 0.35}}, "in_the_top_angstrom_of_a_cell_of_the_bare_face": "1 Ti and 1 Al", "area_angstrom2": 138.5, "film_principal_strains": [0.056, -0.0855], "angle_as_laid_between_film_shortest_in_plane_bond_and_face_shortest_repeat_degrees": 18.4, "k_mesh": [3, 2, 1], "crystals": ["Ti₃AlC is indexed in Pm-3m, with a = 4.160 Å, as DFT relaxed it. It started from the Materials Project's entry mp-3271, which PET-MAD relaxed first."], "structure_relaxed_by_PET_MAD": {"cell_angstrom": [[-8.321, 8.321, 0.0], [-4.16, -12.481, 0.0], [0.0, 0.0, 30.889]], "elements": ["Ti", "Ti", "Ti", "Ti", "Ti", "Ti", "Ti", "Ti", "Al", "Al", "Al", "Al", "Al", "Al", "Al", "Al", "Ti", "Ti", "Ti", "Ti", "Ti", "Ti", "Ti", "Ti", "Ti", "Ti", "Ti", "Ti", "Ti", "Ti", "Ti", "Ti", "C", "C", "C", "C", "C", "C", "C", "C", "Ti", "Ti", "Ti", "Ti", "Ti", "Ti", "Ti", "Ti", "Al", "Al", "Al", "Al", "Al", "Al", "Al", "Al", "Ti", "Ti", "Ti", "Ti", "Ti", "Ti", "Ti", "Ti", "Ti", "Ti", "Ti", "Ti", "Ti", "Ti", "Ti", "Ti", "C", "C", "C", "C", "C", "C", "C", "C", "Sr", "Sr", "Sr", "Sr", "Sr", "Sr", "Sr", "Sr", "Sr", "Sr", "Sr", "Sr", "Sr", "Sr", "Sr", "Sr", "Sr", "Sr", "Sr", "Sr", "Sr", "Sr", "Sr", "Sr", "Sr", "Sr", "Sr", "Sr", "Sr", "Sr", "Sr", "Sr", "Sr", "Sr", "Sr", "Sr"], "positions_angstrom": [[-6.297, -6.295, 11.849], [-6.24, -2.072, 11.905], [-6.189, 2.139, 11.847], [-10.449, -2.127, 11.885], [-2.08, -6.238, 11.905], [-2.028, -2.033, 11.881], [-2.025, 2.023, 11.816], [-6.299, 6.299, 11.818], [-8.319, -4.226, 11.857], [-8.354, -0.032, 11.928], [-8.253, 4.162, 11.85], [-4.227, -8.318, 11.857], [-4.124, -4.121, 11.927], [-4.162, 0.068, 11.854], [-4.157, 4.16, 11.836], [0.002, 0.0, 11.647], [-6.23, -4.159, 9.858], [-6.246, -0.004, 9.855], [-6.234, 4.154, 9.808], [-10.399, -0.0, 9.868], [-2.077, -4.163, 9.864], [-2.098, -0.002, 9.784], [-6.24, -8.317, 9.808], [-10.378, -4.161, 9.784], [-8.318, -6.246, 9.807], [-8.322, -2.083, 9.866], [-8.326, 2.07, 9.853], [-4.162, -10.384, 9.782], [-4.16, -6.236, 9.856], [-4.163, -2.083, 9.864], [-4.167, 2.08, 9.806], [-8.323, 6.218, 9.78], [-6.238, -6.237, 9.815], [-6.242, -2.081, 9.841], [-6.247, 2.075, 9.814], [-10.402, -2.081, 9.83], [-2.083, -6.242, 9.841], [-2.082, -2.082, 9.829], [-2.084, 2.08, 9.8], [-6.24, 6.237, 9.8], [-6.241, -6.24, 7.746], [-6.241, -2.08, 7.746], [-6.241, 2.08, 7.746], [-10.401, -2.08, 7.746], [-2.08, -6.24, 7.746], [-2.08, -2.08, 7.746], [-2.08, 2.08, 7.746], [-6.241, 6.241, 7.746], [-8.321, -4.16, 7.746], [-8.321, 0.0, 7.746], [-8.321, 4.16, 7.746], [-4.16, -8.321, 7.746], [-4.16, -4.16, 7.746], [-4.16, 0.0, 7.746], [-4.16, 4.16, 7.746], [0.0, 0.0, 7.746], [-6.241, -4.16, 5.813], [-6.241, -0.0, 5.813], [-6.241, 4.16, 5.813], [-10.401, -0.0, 5.813], [-2.08, -4.16, 5.813], [-2.08, -0.0, 5.813], [-6.241, -8.321, 5.813], [-10.401, -4.16, 5.813], [-8.321, -6.24, 5.815], [-8.321, -2.08, 5.815], [-8.321, 2.08, 5.815], [-4.16, -10.401, 5.815], [-4.16, -6.24, 5.815], [-4.16, -2.08, 5.815], [-4.16, 2.08, 5.815], [-8.321, 6.241, 5.815], [-6.24, -6.24, 5.5], [-6.24, -2.08, 5.5], [-6.24, 2.08, 5.5], [-10.401, -2.08, 5.5], [-10.401, 2.08, 5.5], [-2.08, -2.08, 5.5], [-6.24, -10.401, 5.5], [-10.401, -6.24, 5.5], [-15.22, -12.478, 14.816], [-12.459, -4.159, 14.83], [-20.799, -6.922, 14.823], [-13.854, -8.302, 14.825], [-17.932, 1.304, 14.832], [-17.861, -9.558, 14.877], [-19.531, -2.914, 14.885], [-15.3, -1.3, 14.849], [-16.619, -5.556, 14.82], [-18.075, -12.007, 18.39], [-15.306, -3.691, 18.383], [-15.306, -14.787, 18.378], [-16.673, -7.849, 18.438], [-12.519, -6.469, 18.392], [-20.851, -9.248, 18.391], [-13.912, -10.633, 18.387], [-18.075, -0.941, 18.378], [-19.459, -5.103, 18.412], [-16.483, 0.708, 21.887], [-17.87, -3.452, 21.887], [-13.709, -2.066, 21.887], [-19.256, -7.613, 21.887], [-15.096, -6.226, 21.887], [-10.936, -4.839, 21.887], [-16.483, -10.386, 21.887], [-12.322, -9.0, 21.887], [-13.709, -13.16, 21.887], [-16.02, -12.698, 25.389], [-13.247, -4.377, 25.389], [-21.568, -7.15, 25.389], [-14.634, -8.537, 25.389], [-18.794, 1.17, 25.389], [-18.794, -9.924, 25.389], [-20.181, -2.99, 25.389], [-16.02, -1.603, 25.389], [-17.407, -5.764, 25.389]]}, "structure_relaxed_by_DFT": {"cell_angstrom": [[-8.321, 8.321, 0.0], [-4.16, -12.481, 0.0], [0.0, 0.0, 30.889]], "elements": ["Ti", "Ti", "Ti", "Ti", "Ti", "Ti", "Ti", "Ti", "Al", "Al", "Al", "Al", "Al", "Al", "Al", "Al", "Ti", "Ti", "Ti", "Ti", "Ti", "Ti", "Ti", "Ti", "Ti", "Ti", "Ti", "Ti", "Ti", "Ti", "Ti", "Ti", "C", "C", "C", "C", "C", "C", "C", "C", "Ti", "Ti", "Ti", "Ti", "Ti", "Ti", "Ti", "Ti", "Al", "Al", "Al", "Al", "Al", "Al", "Al", "Al", "Ti", "Ti", "Ti", "Ti", "Ti", "Ti", "Ti", "Ti", "Ti", "Ti", "Ti", "Ti", "Ti", "Ti", "Ti", "Ti", "C", "C", "C", "C", "C", "C", "C", "C", "Sr", "Sr", "Sr", "Sr", "Sr", "Sr", "Sr", "Sr", "Sr", "Sr", "Sr", "Sr", "Sr", "Sr", "Sr", "Sr", "Sr", "Sr", "Sr", "Sr", "Sr", "Sr", "Sr", "Sr", "Sr", "Sr", "Sr", "Sr", "Sr", "Sr", "Sr", "Sr", "Sr", "Sr", "Sr", "Sr"], "positions_angstrom": [[-6.319, -6.315, 11.86], [-6.242, -2.074, 11.918], [-6.159, 2.164, 11.865], [-10.469, -2.144, 11.892], [-2.07, -6.236, 11.918], [-2.016, -2.007, 11.89], [-2.011, 2.004, 11.825], [-6.318, 6.316, 11.82], [-8.339, -4.227, 11.786], [-8.359, -0.036, 11.882], [-8.253, 4.179, 11.787], [-4.234, -8.334, 11.787], [-4.124, -4.119, 11.886], [-4.149, 0.071, 11.788], [-4.161, 4.169, 11.778], [-0.002, 0.001, 11.596], [-6.233, -4.155, 9.83], [-6.25, -0.002, 9.831], [-6.24, 4.158, 9.787], [-10.407, -0.0, 9.848], [-2.076, -4.158, 9.849], [-2.094, 0.002, 9.75], [-6.243, -8.315, 9.787], [-10.391, -4.16, 9.75], [-8.318, -6.24, 9.786], [-8.324, -2.083, 9.846], [-8.324, 2.073, 9.829], [-4.163, -10.386, 9.75], [-4.158, -6.23, 9.83], [-4.161, -2.074, 9.846], [-4.165, 2.084, 9.787], [-8.322, 6.229, 9.749], [-6.235, -6.232, 9.82], [-6.242, -2.078, 9.844], [-6.248, 2.075, 9.823], [-10.405, -2.08, 9.835], [-2.081, -6.239, 9.845], [-2.081, -2.077, 9.835], [-2.086, 2.086, 9.805], [-6.238, 6.238, 9.803], [-6.241, -6.24, 7.746], [-6.241, -2.08, 7.746], [-6.241, 2.08, 7.746], [-10.401, -2.08, 7.746], [-2.08, -6.24, 7.746], [-2.08, -2.08, 7.746], [-2.08, 2.08, 7.746], [-6.241, 6.241, 7.746], [-8.321, -4.16, 7.746], [-8.321, 0.0, 7.746], [-8.321, 4.16, 7.746], [-4.16, -8.321, 7.746], [-4.16, -4.16, 7.746], [-4.16, 0.0, 7.746], [-4.16, 4.16, 7.746], [0.0, 0.0, 7.746], [-6.241, -4.16, 5.813], [-6.241, 0.0, 5.813], [-6.241, 4.16, 5.813], [-10.401, 0.0, 5.813], [-2.08, -4.16, 5.813], [-2.08, 0.0, 5.813], [-6.241, -8.321, 5.813], [-10.401, -4.16, 5.813], [-8.321, -6.24, 5.815], [-8.321, -2.08, 5.815], [-8.321, 2.08, 5.815], [-4.16, -10.401, 5.815], [-4.16, -6.24, 5.815], [-4.16, -2.08, 5.815], [-4.16, 2.08, 5.815], [-8.321, 6.241, 5.815], [-6.24, -6.24, 5.5], [-6.24, -2.08, 5.5], [-6.24, 2.08, 5.5], [-10.401, -2.08, 5.5], [-10.401, 2.08, 5.5], [-2.08, -2.08, 5.5], [-6.24, -10.401, 5.5], [-10.401, -6.24, 5.5], [-15.3, -12.484, 14.811], [-12.498, -4.118, 14.809], [-20.853, -6.931, 14.807], [-13.872, -8.284, 14.806], [-17.981, 1.296, 14.826], [-17.874, -9.506, 14.876], [-19.64, -2.951, 14.878], [-15.387, -1.283, 14.826], [-16.644, -5.506, 14.818], [-18.065, -12.046, 18.37], [-15.27, -3.715, 18.384], [-15.271, -14.816, 18.376], [-16.638, -7.871, 18.442], [-12.489, -6.504, 18.383], [-20.829, -9.298, 18.378], [-13.906, -10.675, 18.364], [-18.076, -0.992, 18.358], [-19.443, -5.151, 18.396], [-16.469, 0.711, 21.897], [-17.856, -3.449, 21.897], [-13.696, -2.062, 21.897], [-19.243, -7.61, 21.897], [-15.083, -6.223, 21.897], [-10.922, -4.836, 21.897], [-16.469, -10.383, 21.897], [-12.309, -8.996, 21.897], [-13.696, -13.157, 21.897], [-16.007, -12.694, 25.399], [-13.234, -4.374, 25.399], [-21.554, -7.147, 25.399], [-14.62, -8.534, 25.399], [-18.781, 1.173, 25.399], [-18.781, -9.921, 25.399], [-20.168, -2.987, 25.399], [-16.007, -1.6, 25.399], [-17.394, -5.761, 25.399]]}, "work_of_adhesion_is_capped": "The calculated work to part is larger than the metal's own work of cohesion, so the work of adhesion is the latter. The work to part is the interface's, and a margin of under about 0.1 J/m² doesn't settle which would break first.", "run_times": ["search of a film's placings with PET-MAD (116 atoms): 167 s on 16 vCPUs (AMD EPYC).", "r²SCAN+rVV10 relaxation of a slab, 5 runs (36 to 116 atoms): 21 to 208 s each on 16 vCPUs (AMD EPYC)."]}